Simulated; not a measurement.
{"formula": "Ba2OF2", "space_group": "Ibam", "property": "effective masses", "method": {"name": "r²SCAN without spin–orbit coupling or phonons, as the bare bands' conductivity masses, averaged over each edge's carriers at 300 K", "program": "The DFT code and BoltzTraP2 26.3.1", "known_error": "We have no test on bands as narrow as its holes', whose masses depend strongly on the functional, and whose real carriers often hop as small polarons, while in our tests the electrons' masses of 12 semiconductors were 8% off HSE06's."}, "notes": ["A carrier's mass is the harmonic mean over directions.", "The distance to the next band is the least at one k-point, among the states within 0.1 eV of the edge.", "Coordinates of k are in the reciprocal axes of the conventional cell.", "The remaining notes are on the crystal's structure and ground state.", "The gap in r²SCAN is typically 20 to 30% too narrow, by our tests."], "structure": {"cell": {"a": 6.622, "b": 10.896, "c": 6.546}, "sites": [["Ba", "8j", 0.1845, 0.1362, 0], ["O", "4a", 0, 0, 0.25], ["F", "8g", 0, 0.3003, 0.25]], "relaxed_in": "r²SCAN", "starting_structure": "a calculated one from the Alexandria database"}, "values": {"electron_mass_mₑ": 0.59, "electron_masses_by_direction_mₑ": {"along b": 0.55, "along a": 0.57, "along c": 0.65}, "electron_density_of_states_mass_mₑ": 0.58, "effective_density_of_conduction_states_at_300_K_per_cm3": 1.1e+19, "conduction_bottom_at": "Γ", "distance_to_the_next_conduction_band_eV": 1.12, "hole_mass_mₑ": 6.4, "hole_masses_by_direction_mₑ": {"along c": 2.9, "along a": 13, "along b": 23}, "hole_density_of_states_mass_mₑ": 6.6, "effective_density_of_valence_states_at_300_K_per_cm3": 4.3e+20, "valence_top_at": "zone-boundary point k = (0, 1, 0)", "distance_to_the_next_valence_band_eV": 0.05}, "ground_state": {"method": "r²SCAN", "program": "dft", "energy_above_hull_meV_per_atom": 75, "magnetic_order": "none"}, "run_times": {"this_property": ["r²SCAN single point with band energies, 2 runs (10 atoms, 48 k-points): 13 s (bands at 48 k-points) and 19 s (bands at 92 k-points) on 4 vCPUs (AMD EPYC).", "r²SCAN single point with band energies, 3 runs (10 atoms, 48 k-points): from 11 s to 17 s (both of those: bands at 320 k-points) on 16 vCPUs (AMD EPYC), summing to 45 s.", "BoltzTraP2, band interpolation and Boltzmann transport (10 atoms, 7 bands, 286 irreducible k-points): 9 s on 4 vCPUs (AMD EPYC).", "Together these used 15 vCPU-minutes."]}}